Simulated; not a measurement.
{"formula": "V3PdAu", "space_group": "I4mm", "property": "plasma frequency and Fermi velocity", "method": {"name": "r²SCAN", "program": "The DFT code and BoltzTraP2 26.3.1", "known_error": "In our tests on 28 metals, its plasma frequencies missed the measured ones by 13% in the median and were mostly too high, most of all in the magnets Fe and FeSn, at 1.7 and 2.6 times the measured."}, "notes": ["BoltzTraP2 interpolated the bands from 4432 irreducible k-points. The sums over the Fermi surface are at 300 K, without spin–orbit coupling. The plasma frequency is Drude's, unscreened. All electrons are taken to have one mean free path λ, which isn't calculated. Correlations that make electrons heavier are left out.", "These are the figures of the magnetic order that is given, and can change much with that order."], "caution": "The crystal's structure or ground state is in some doubt; see the notes after the results.", "values": {"plasma_frequency_eV": 3.22, "rms_fermi_velocity_1e5_m_per_s": 2.77, "resistivity_times_mean_free_path_1e-16_ohm_m2": 14.3, "lowest_plasma_frequency_eV": 2.26, "highest_plasma_frequency_eV": 3.61, "resistivity_times_mean_free_path_along_best_axis_1e-16_ohm_m2": 11.5, "resistivity_times_mean_free_path_along_worst_axis_1e-16_ohm_m2": 27.8}, "structure": {"cell": {"a": 3.056, "c": 15.635}, "sites": [["V", "2a", 0, 0, 0], ["V", "2a", 0, 0, 0.1799], ["V", "2a", 0, 0, 0.5888], ["Pd", "2a", 0, 0, 0.775], ["Au", "2a", 0, 0, 0.3945]], "relaxed_in": "r²SCAN", "starting_structure": "a calculated one from the Open Quantum Materials Database"}, "ground_state": {"method": "r²SCAN", "program": "dft", "energy_above_hull_meV_per_atom": 0, "magnetic_order": "antiferromagnetic"}, "notes_on_the_results": {"notes": ["The plasma frequency is 3.61 eV in the ab plane and 2.26 along c, with a root mean square of 3.22. On their own k-mesh, these sums have 0.76 states per eV and atom at the Fermi level.", "The resistivity times λ is 11.5 × 10⁻¹⁶ Ω m² in the ab plane and 27.8 along c, with a harmonic mean of 14.3.", "The remaining notes are on the crystal's structure and ground state.", "Only some starts reach its moments, and DFT often gives such a metal moments that the real one lacks, so this one's may not be real."]}, "run_times": {"this_property": ["r²SCAN single point with band energies, 18 runs (10 atoms, 576 k-points, spin-polarised): from 33 s (bands at 102 k-points) to 81 s (bands at 616 k-points) on 16 vCPUs (AMD EPYC), summing to 18 min.", "BoltzTraP2, band interpolation and Boltzmann transport, 4 runs (10 atoms, 14 bands): from 5 s (102 irreducible k-points) to 17 s (1,632 irreducible k-points) on 4 vCPUs (Intel Xeon), summing to 33 s.", "BoltzTraP2, band interpolation and Boltzmann transport (10 atoms, 14 bands, 4,432 irreducible k-points): 63 s on 32 vCPUs (Intel Xeon).", "Together these used 5.5 vCPU-hours."]}}